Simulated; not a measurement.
{"formula": "Nd(ClO4)3", "space_group": "P6_3/m", "property": "lattice thermal conductivity", "of": {"temperature_K": 300}, "method": {"name": "the phonons' Boltzmann equation with three-phonon, four-phonon and isotope scattering, and wave-like tunnelling between branches, on forces from r²SCAN", "program": "Our DFT code, phono3py 4.13 and FourPhonon 1.3, with our own scripts for the force constants", "known_error": "In our tests near 300 K, some in PBEsol, crystals that were too anharmonic for this method or had imaginary modes came out at 0.3 to 4 times the measured value."}, "notes": ["An element's sites are numbered in the order in which the structure lists them.", "Wavevectors q are in the reciprocal axes of the conventional cell.", "Our tests of these vibrations against measurement had no crystal with a partly filled 4f shell in the core.", "The remaining notes are on the crystal's structure and ground state.", "Nd is calculated as trivalent, with its 4f electrons held in the core, so their moment and levels are left out. Its PAW file is pslibrary's, regenerated with an added f projector that was set by agreement with VASP.", "The gap in r²SCAN is usually too narrow, but the 4f levels that are left out, above all Pr's and Tb's, can really lie inside a wide gap, and make the real one narrower still."], "caution": "Some of these results are doubtful; see the notes after them.", "values": {"conductivity_W_per_m_K": null}, "structure": {"cell": {"a": 9.337, "c": 5.843}, "sites": [["Nd", "2c", "1/3", "2/3", 0.25], ["Cl", "6h", 0.3858, 0.0935, 0.25], ["O", "6h", 0.0253, 0.469, 0.25], ["O", "6h", 0.2122, 0.0165, 0.25], ["O", "12i", 0.1992, 0.7447, 0.5495]], "relaxed_in": "r²SCAN", "starting_structure": "a measured one from the Crystallography Open Database"}, "ground_state": {"method": "r²SCAN", "program": "our DFT code", "energy_above_hull_meV_per_atom": 106, "magnetic_order_without_4f_moments": "none"}, "notes_on_the_results": {"notes": ["The conductivity isn't settled, since the calculation gives its phonons a mean width of 20.1% of their frequencies, counting none as over 100%, which is too wide for the method, whose limit is 8%. That width may be the method's error, since the crystal has stiff bonds, with phonons up to 1304 cm⁻¹, and where such bonds swing, as in a molecular ion, this method can overstate four-phonon scattering. Without four-phonon scattering, whose calculated rates are unsure once they are so high, the mean width would be 4.4%. The fitted force constants give no imaginary phonon.", "The solution itself came to 0.77 W/(m K), as a mean over directions. That and the figures below may be far off, and count as no values. In our tests, crystals that were too anharmonic mostly came out at 0.4 to 0.9 times their measured conductivities, but CuI at 4 times. The force constants were fitted to the forces in 46 randomly displaced supercells, with Born charges found by perturbation theory in our DFT code with r²SCAN.", "By direction, the solution came to 0.73 W/(m K) in the plane of a and b, and 0.83 along c.", "The heat capacity is 1.93 MJ/(m³ K). In displacements as large as classical thermal motion's, the cubic forces are 13% of the harmonic ones. The strongest bonds set that figure, which says little of a loosely held atom. Over all the modes, most of which carry little heat, the phonons' widths are on average 20.1% of their frequencies, and would be 4.4% without four-phonon scattering. Four-phonon collisions make 48% of the scattering of those that carry the heat.", "Half of the heat is carried by phonons below 27 cm⁻¹, and nine tenths below 150, in a spectrum that reaches 1304 and whose widest gap runs from 628 to 973. Half is carried by free paths of over 6.3 nm, in modes that hold 0.22% of the heat capacity. Half is carried by phonons that are faster than 1.9 km/s, and half by those that live longer than 5.2 ps. These medians follow whichever modes still carry the heat, so more scattering can raise them.", "By frequency, in steps of 25 cm⁻¹ from zero, the shares of the heat are 39, 30, 4, 9, 4, 4, 3, 2 and 1%, with 4% above 225. By branch, counted from the lowest at each wavevector, the first 6 carry 18, 28, 24, 1, 1 and 1%, and the other 90 together 27%.", "These are the 8 modes with the largest shares of the heat on this mesh of 175 wavevectors, each with its number of equivalent wavevectors, its frequency, speed and lifetime, and their joint share: branch 3 at q = (1/5, 0, 0), ×6, 27 cm⁻¹, 3.1 km/s, 6.6 ps, 21.2%; branch 2 at q = (1/5, 0, 0), ×6, 22 cm⁻¹, 2.6 km/s, 8.3 ps, 18.5%; branch 1 at q = (1/5, 0, 0), ×6, 14 cm⁻¹, 1.5 km/s, 13 ps, 9.5%; branch 2 at q = (1/5, 0, 1/7), ×12, 25 cm⁻¹, 2.1 km/s, 1.1 ps, 3.0%; branch 1 at q = (1/5, 1/5, 0), ×6, 24 cm⁻¹, 1.4 km/s, 4.5 ps, 2.5%; branch 2 at q = (0, 0, 1/7), ×2, 22 cm⁻¹, 2.7 km/s, 2.2 ps, 2.0%; branch 1 at q = (0, 0, 1/7), ×2, 22 cm⁻¹, 2.7 km/s, 2.2 ps, 2.0%; branch 2 at q = (1/5, 1/5, 1/7), ×12, 31 cm⁻¹, 1.6 km/s, 1.3 ps, 1.6%. The modes nearest Γ also stand for the longer waves that the mesh misses, so their shares, and those of the lowest frequencies, depend on the mesh. The four-phonon rates are sampled at random, so the lifetime and share of a mode that is scattered mostly that way can be far off.", "It would be 44% higher without four-phonon scattering, the same with one isotope of each element, and 1% higher by relaxation times. Tunnelling between modes gives 78% of it, or 0.60 W/(m K), which is left out of the shares of the heat above. Our own correction for the longest sound waves, which phono3py's mesh samples poorly, gives 5% of the conductivity. In grains of 100 nm, whose walls scatter every phonon, it is 0.75 W/(m K), or 97% as much. That includes 0.60 W/(m K) of tunnelling, which was calculated again with the walls' scattering added to the modes' widths. Of the heat in those grains, tunnelling aside, half is carried below 27 cm⁻¹ and nine tenths below 161, and the lowest three branches carry 66%. With tunnelling, the conductivity within such a grain is 0.71 W/(m K) along a, 0.71 along b and 0.83 along c. Tunnelling isn't calculated again for the mean values without four-phonon scattering and with one isotope of each element, but is held at 0.60 W/(m K).", "By the fitted force constants, the lowest optical mode at Γ is 56 cm⁻¹, with 97% of its kinetic energy on O (80% on O3 and 17% on O2); and the lowest mode of the waves that double the cell, at M, is 24 cm⁻¹, moving the atoms mostly perpendicular to c, with 43% of its kinetic energy on O (21% on O3 and 13% on O2), 35% on Nd and 22% on Cl. Under 40 cm⁻¹ the fit can be off by tens of cm⁻¹, and can hide a weak instability. A mode can be low because its atoms are heavy, so these shares needn't show which atom is held most loosely.", "At 300 K its phonons are strongly damped. Heat then also shifts their frequencies, which is left out, and can change the value by a third or more. The widths and the four-phonon share may be too high, and the conductivity too low, since the crystal has stiff bonds, with phonons up to 1304 cm⁻¹, and where such bonds swing, as in a molecular ion, this method can overstate four-phonon scattering. The 4f levels of Nd, which scatter phonons and hold heat in a real crystal, are left out.", "A separate calculation of its harmonic spectrum, by frozen waves, found no imaginary mode at its own wavevectors.", "The remaining notes are on the crystal's structure and ground state.", "Learned potentials relaxed some other structures of this formula and put them higher, and DFT didn't calculate them, so one may still be lower."]}, "run_times": {"this_property": ["Drawing of randomly displaced supercells: 3 s on 4 vCPUs (AMD EPYC).", "Our DFT code, r²SCAN single point, 50 runs: from 12 s (96 atoms, 4 k-points) to 43 s (160 atoms, 6 k-points) on 16 vCPUs, summing to 16 min.", "Our DFT code, r²SCAN DFPT permittivity and Born charges with their ground state (32 atoms, 36 k-points): 2.4 min on 16 vCPUs (AMD EPYC).", "phono3py and FourPhonon, phonon Boltzmann transport with three-phonon scattering and randomly sampled four-phonon processes, after a fit of force constants to given forces (32 atoms, 175 three-phonon q-points): 3.9 min on 16 vCPUs (AMD EPYC).", "Together these used 6.0 vCPU-hours."]}}